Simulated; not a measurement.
{"formula": "Pd5In2Bi", "space_group": "I4/mmm", "property": "optical response and colour of a metal", "method": {"name": "r²SCAN", "program": "dft", "known_error": "In our tests on 21 metals, its reflectance near 633 nm missed the measured one by 4 percentage points in the median, but by 19 to 28 in copper, TiN and AuAl₂, and in an earlier test by 38 in VN."}, "notes": ["The spectrum is that of independent particles, without local fields or spin–orbit coupling. The free electrons' damping isn't calculated, but taken as 0.1 eV. The transitions between bands are smeared by 0.1 eV, and their lifetimes, which would smooth peaks and dips, are left out.", "A reflectance is a flat surface's at normal incidence, and the colour is that of its mirror reflection in daylight. They and ε are means over polarisations. The film is free-standing and has that mean ε, and the sunlight is AM1.5G. The sphere is far smaller than the wavelength, and a value for a range is a mean over photon energy.", "The lowest plasmon is taken as the first energy at which ε₁ rises through zero with an ε₂ under 2, or under 5 if that zero is sharp. The strongest peak of energy loss can lie far higher. Over 8 eV ε₁ often grazes zero, so the plasmon can be many eV wide, and another zero could have counted. Its energy hasn't been tested against measurement."], "caution": "The crystal's structure or ground state is in some doubt; see the notes after the results.", "structure": {"cell": {"a": 4.692, "c": 12.743}, "sites": [["Pd", "2a", 0, 0, 0], ["Pd", "8g", 0, 0.5, 0.1291], ["In", "4e", 0, 0, 0.2377], ["Bi", "2b", 0, 0, 0.5]], "relaxed_in": "r²SCAN", "starting_structure": "a calculated one from the Alexandria database"}, "values": {"unscreened_plasma_energy_of_free_electrons_eV": 5.42, "least_unscreened_plasma_energy_over_polarisations_eV": 4.43, "polarisation_of_plasmon_and_onset": "across c", "lowest_plasmon_eV": 11.4, "interband_onset_eV": null, "reflectance_percent": {"450 nm": 48, "550 nm": 56, "633 nm": 61, "650 nm": 63}, "permittivity_at_633_nm": {"ε1": -7.6, "ε2": 13}, "interband_ε2": {"0.5 eV": 75, "0.75 eV": 45, "1 eV": 34, "1.25 eV": 28, "1.5 eV": 21, "2 eV": 13, "3 eV": 9.3, "5 eV": 7.6}, "plasmonic_quality_−ε1/ε2_at_633_nm": 0.57, "colour_CIELAB": {"L*": 80, "a*": 1, "b*": 8, "C*": 8}, "sunlight_absorbed_by_an_opaque_piece_percent": 35, "daylight_through_a_10_nm_film_percent": 33, "width_of_hyperbolic_range_eV": 0.0, "absorption_of_a_small_sphere_in_water_um2_per_um3": {"400 to 700 nm": 23, "700 to 1350 nm": 4.7}, "mean_interband_ε2_from_800_to_2500_nm": 38}, "ground_state": {"method": "r²SCAN", "program": "dft", "energy_above_hull_meV_per_atom": 100, "magnetic_order": "none"}, "notes_on_the_results": {"notes": ["The free electrons' plasma energy is 5.42 eV (5.9 across c and 4.4 along c). The plasmon is given for light polarised across c, where the crystal conducts best. That polarisation's ε₁ first rises through zero at 3.78 eV, but with an ε₂ of 8.4 that is too damped to count as a plasmon. The lowest zero that is sharp, or has little loss, is the plasmon at 11.40 eV.", "For light polarised across c, the ε₂ of the transitions between bands is already over 1 at 0.3 eV, the lowest energy that is looked at, so no onset is given. A clear window, in which it stays under 1 just above the plasmon, is looked for only where the plasmon lies under 5 eV.", "At 633 nm, depending on the polarisation, it reflects 60% across c and 63% along c, a contrast of 3 points.", "The absorption of a small sphere of it in water has no strong, clear peak between 0.5 and 5 eV, but rises to 59 μm² per μm³ by 5 eV. The sphere's plasmon needs ε₁ near −3.5 and a small ε₂.", "From 3.94 eV to 4.60 eV, ε₁ is negative for one polarisation and positive for another, and that is the widest of several such stretches. But to count as hyperbolic it has to be larger in size than ε₂ in both, and no such range is 0.05 eV wide. Within that stretch it comes nearest at 4.36 eV, where ε is −0.74 + 7.6i across c and 1.2 + 6.6i along c.", "The remaining notes are on the crystal's structure and ground state.", "The crystal's relaxation moved far from the starting structure."]}, "run_times": {"this_property": ["r²SCAN single point with independent-particle optics (8 atoms, 512 k-points, 135 bands, k·p interpolation between the k-points): 2.2 min on 4 vCPUs (Intel Xeon)."]}}